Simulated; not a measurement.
{"material": "amorphous B₂Hf₂O₇ on 4H-SiC", "family": "amorphous insulators on GaN and silicon carbide", "design": {"channel": "4H-SiC", "host": "Hf", "guest": "B", "share": 0.5, "nitrogen": 0}, "what": "one cell of amorphous B₂Hf₂O₇", "formula": "Hf20B20O70", "method": "Quenched from the melt with the learned potential PET-MAD, which also gave the vibrations, and relaxed with its cell in r²SCAN (our DFT code). The gap with vibrations is from one snapshot, so its difference from the gap at rest is noisy. A gap is at Γ. It passes over one filled level for every 20 anions, and up to as many empty ones that are spread over fewer than ten atoms. The optical permittivity is from r²SCAN in VASP.", "check_against_measurements": {"summary": "Barriers for holes were compared with 18 photoemission values from three groups, mostly of simple oxides on GaN. A change of insulator within one group's values was 0.63 eV off, against 1.03 eV for predicting no change, but among the metal oxides alone it was hardly better than predicting no change. Barriers for electrons failed the same check (1.6 eV off, no better than no change), and oxynitrides, the interface's own dipole and the other properties are unchecked.", "properties": {"barrier for holes": {"bar": "missed, with an error in a change of 0.63 eV, where 0.5 was allowed and predicting no change gives 1.03", "least_change_taken_as_resolved": "0.65 eV"}}, "failed": {"barrier for electrons": "an error in a change of 1.63 eV, against a bar of 0.50 and 1.60 for predicting no change"}}, "known_limit": "Against 12 measured cases on GaN and SiC, ten of this method's conduction edges were within about 0.8 eV, as often high as low. MgO's was about 3 eV too low, and that of an oxide of Al and Ti 1.5 eV too high. So a change in the barrier for electrons between insulators was no better than predicting none.", "caveats": ["By our own rule, a cell is partly crystallised if its cations' strongest Bragg peak is over half a perfect crystal's. Glassy ones have 0.15 to 0.4 of it, and some lie between.", "The hybrid's gaps of these glasses can miss those of real films by about 2 eV either way. Silica's is 9.9 eV against a measured 8.9 (Afanas'ev and Stesmans, 2000), and MgO's barriers on GaN are 2.3 eV for holes and 0.1 for electrons, against a measured 1.2 and 2.8 (Supardan and colleagues, 2019)."], "quench_ps": 14.7, "partly_crystallised": false, "density_g_cm3": 5.459, "optical_permittivity_zz": 2.986, "gap_ev": {"r2scan": 4.991, "hse06": 6.112, "dielectric_dependent_pbe0": 7.679, "dielectric_dependent_pbe0_with_vibrations": 7.083}, "cations": {"B": {"anions_around": 3.1, "median_bond_angstrom": 1.378}, "Hf": {"anions_around": 6.05, "median_bond_angstrom": 2.097}}, "largest_force_left_ev_angstrom": 0.056, "structure_from_learned_potential": {"lattice_angstrom": [[11.479, 0.0, 0.0], [0.0, 11.479, 0.0], [0.0, 0.0, 11.479]], "sites_fractional": [["O", 0.568, 0.3131, 0.2284], ["B", 0.2984, 0.5006, 0.7398], ["O", 0.8023, 0.8815, 0.8663], ["O", 0.0129, 0.8953, 0.8284], ["B", 0.9613, 0.8772, 0.421], ["O", 0.1428, 0.461, 0.2229], ["B", 0.6753, 0.5843, 0.8906], ["O", 0.333, 0.9448, 0.1201], ["O", 0.4052, 0.2479, 0.6686], ["Hf", 0.0324, 0.4781, 0.3591], ["O", 0.5813, 0.767, 0.185], ["Hf", 0.5702, 0.2858, 0.5333], ["O", 0.6676, 0.7234, 0.6258], ["Hf", 0.995, 0.2593, 0.7657], ["O", 0.3573, 0.6471, 0.3045], ["O", 0.1517, 0.8886, 0.0362], ["O", 0.7269, 0.0037, 0.7105], ["Hf", 0.9138, 0.7509, 0.8408], ["B", 0.3325, 0.0595, 0.0935], ["O", 0.2783, 0.47, 0.6194], ["O", 0.7116, 0.0728, 0.9636], ["B", 0.2758, 0.2157, 0.959], ["B", 0.6688, 0.8162, 0.1269], ["O", 0.6839, 0.4051, 0.3911], ["Hf", 0.8142, 0.6746, 0.533], ["O", 0.5395, 0.9504, 0.6855], ["O", 0.5078, 0.7602, 0.7876], ["O", 0.2993, 0.7458, 0.0771], ["B", 0.6627, 0.0096, 0.0526], ["Hf", 0.8789, 0.0366, 0.8225], ["O", 0.8933, 0.7251, 0.6763], ["O", 0.6486, 0.3214, 0.7276], ["Hf", 0.5265, 0.6891, 0.325], ["O", 0.458, 0.0461, 0.3924], ["O", 0.4663, 0.6425, 0.4948], ["Hf", 0.6553, 0.2179, 0.8769], ["O", 0.648, 0.8919, 0.0358], ["Hf", 0.9329, 0.7306, 0.1969], ["O", 0.2745, 0.0966, 0.9895], ["Hf", 0.5496, 0.4425, 0.1007], ["O", 0.6049, 0.1289, 0.5941], ["B", 0.6736, 0.3065, 0.3051], ["Hf", 0.2681, 0.6027, 0.1611], ["O", 0.6012, 0.535, 0.2516], ["O", 0.1393, 0.2329, 0.6681], ["O", 0.2048, 0.837, 0.3756], ["O", 0.0385, 0.6122, 0.8594], ["Hf", 0.2747, 0.278, 0.5459], ["Hf", 0.0905, 0.3882, 0.0602], ["O", 0.3893, 0.4959, 0.1017], ["O", 0.1565, 0.4078, 0.4761], ["O", 0.2206, 0.2891, 0.0308], ["O", 0.7712, 0.2984, 0.2266], ["B", 0.6261, 0.4343, 0.7117], ["O", 0.3556, 0.9187, 0.5311], ["O", 0.2108, 0.504, 0.8161], ["O", 0.6419, 0.5516, 0.996], ["O", 0.4599, 0.8402, 0.3829], ["O", 0.687, 0.6161, 0.411], ["O", 0.0399, 0.1171, 0.8844], ["O", 0.9243, 0.5286, 0.523], ["O", 0.6289, 0.0577, 0.156], ["O", 0.5921, 0.3202, 0.9885], ["B", 0.1236, 0.8054, 0.3029], ["O", 0.9465, 0.338, 0.332], ["O", 0.2066, 0.1415, 0.4746], ["B", 0.2623, 0.8578, 0.0716], ["Hf", 0.4994, 0.6272, 0.6657], ["B", 0.6643, 0.5143, 0.3519], ["O", 0.3338, 0.7264, 0.6508], ["O", 0.6381, 0.5291, 0.7851], ["O", 0.95, 0.321, 0.127], ["O", 0.0115, 0.9475, 0.4952], ["O", 0.8332, 0.2093, 0.8367], ["O", 0.2091, 0.9836, 0.7036], ["B", 0.0522, 0.628, 0.977], ["Hf", 0.1071, 0.0622, 0.5891], ["B", 0.426, 0.9436, 0.4358], ["Hf", 0.5241, 0.1389, 0.262], ["O", 0.4087, 0.5205, 0.7682], ["O", 0.9188, 0.5889, 0.2834], ["O", 0.3877, 0.1413, 0.1552], ["O", 0.1284, 0.5641, 0.0368], ["O", 0.1195, 0.7129, 0.2287], ["O", 0.3144, 0.8957, 0.8726], ["O", 0.8682, 0.804, 0.4354], ["O", 0.6465, 0.2101, 0.3831], ["O", 0.5811, 0.4634, 0.6046], ["B", 0.0888, 0.4996, 0.8036], ["B", 0.6221, 0.0365, 0.659], ["B", 0.2013, 0.5053, 0.5328], ["Hf", 0.1593, 0.977, 0.8861], ["O", 0.955, 0.099, 0.6751], ["O", 0.1841, 0.6106, 0.4844], ["O", 0.9053, 0.3642, 0.6538], ["O", 0.0508, 0.5053, 0.685], ["O", 0.7825, 0.7951, 0.1595], ["O", 0.3201, 0.249, 0.8553], ["B", 0.8866, 0.3161, 0.2298], ["B", 0.4111, 0.2137, 0.7829], ["O", 0.7431, 0.6799, 0.8671], ["O", 0.9698, 0.7017, 0.0229], ["B", 0.9573, 0.4635, 0.6233], ["Hf", 0.6632, 0.8319, 0.7638], ["Hf", 0.3154, 0.7402, 0.473], ["Hf", 0.3728, 0.8838, 0.7169], ["O", 0.5018, 0.1519, 0.8262], ["O", 0.0098, 0.8613, 0.3046], ["O", 0.4225, 0.3, 0.4534], ["O", 0.0421, 0.4, 0.8774]]}, "structure_after_r2scan": {"lattice_angstrom": [[11.183, 0.112, 0.34], [0.112, 11.834, -0.029], [0.34, -0.029, 11.289]], "sites_fractional": [["O", 0.5681, 0.3147, 0.2273], ["B", 0.2994, 0.5019, 0.7436], ["O", 0.7878, 0.8733, 0.8676], ["O", 0.0068, 0.8981, 0.8347], ["B", 0.9574, 0.8953, 0.4172], ["O", 0.1499, 0.4764, 0.2239], ["B", 0.6871, 0.572, 0.8775], ["O", 0.3138, 0.9416, 0.1337], ["O", 0.4041, 0.2408, 0.6615], ["Hf", 0.0404, 0.4892, 0.3687], ["O", 0.5947, 0.7392, 0.1608], ["Hf", 0.5729, 0.278, 0.534], ["O", 0.668, 0.7085, 0.6004], ["Hf", 0.9893, 0.2538, 0.7778], ["O", 0.3575, 0.6563, 0.2977], ["O", 0.1481, 0.8831, 0.0273], ["O", 0.7428, 0.9946, 0.7005], ["Hf", 0.9124, 0.7539, 0.8371], ["B", 0.3092, 0.0554, 0.1177], ["O", 0.2837, 0.4678, 0.623], ["O", 0.7056, 0.0704, 0.9595], ["B", 0.2703, 0.2035, 0.9666], ["B", 0.6707, 0.8233, 0.133], ["O", 0.6801, 0.3989, 0.3904], ["Hf", 0.8252, 0.6731, 0.5102], ["O", 0.5561, 0.945, 0.6612], ["O", 0.5172, 0.7633, 0.7731], ["O", 0.3085, 0.7525, 0.0618], ["B", 0.6508, 0.0212, 0.0602], ["Hf", 0.8687, 0.0316, 0.8325], ["O", 0.8753, 0.7466, 0.6675], ["O", 0.6402, 0.3219, 0.7298], ["Hf", 0.5336, 0.6805, 0.3124], ["O", 0.4803, 0.0322, 0.3987], ["O", 0.4642, 0.632, 0.4866], ["Hf", 0.6407, 0.2132, 0.8728], ["O", 0.6392, 0.9069, 0.0597], ["Hf", 0.9333, 0.752, 0.2159], ["O", 0.2567, 0.0946, 0.0122], ["Hf", 0.5532, 0.4365, 0.0954], ["O", 0.6262, 0.1306, 0.597], ["B", 0.6743, 0.3038, 0.3001], ["Hf", 0.2723, 0.6175, 0.1526], ["O", 0.6054, 0.5244, 0.2473], ["O", 0.1392, 0.2266, 0.668], ["O", 0.1998, 0.8365, 0.3914], ["O", 0.0198, 0.6059, 0.87], ["Hf", 0.2696, 0.2712, 0.5412], ["Hf", 0.1093, 0.4003, 0.0586], ["O", 0.3943, 0.5048, 0.0954], ["O", 0.1622, 0.4077, 0.4791], ["O", 0.2402, 0.294, 0.0344], ["O", 0.7789, 0.3001, 0.2193], ["B", 0.621, 0.4314, 0.7064], ["O", 0.3627, 0.9092, 0.5287], ["O", 0.2063, 0.5055, 0.8238], ["O", 0.6653, 0.5212, 0.9817], ["O", 0.4796, 0.8309, 0.378], ["O", 0.6968, 0.6051, 0.3999], ["O", 0.0317, 0.1147, 0.8948], ["O", 0.9225, 0.5263, 0.5369], ["O", 0.6057, 0.0836, 0.1528], ["O", 0.5587, 0.3069, 0.9868], ["B", 0.1292, 0.8196, 0.3053], ["O", 0.9404, 0.3662, 0.3311], ["O", 0.2111, 0.1387, 0.4677], ["B", 0.2594, 0.8586, 0.0674], ["Hf", 0.5018, 0.6252, 0.6575], ["B", 0.6664, 0.505, 0.3485], ["O", 0.3347, 0.7268, 0.654], ["O", 0.6449, 0.5283, 0.7694], ["O", 0.969, 0.33, 0.1265], ["O", 0.998, 0.9604, 0.4981], ["O", 0.8236, 0.2064, 0.8403], ["O", 0.2042, 0.9756, 0.699], ["B", 0.0388, 0.6324, 0.9863], ["Hf", 0.1069, 0.0596, 0.5882], ["B", 0.4436, 0.9316, 0.434], ["Hf", 0.5008, 0.1548, 0.2797], ["O", 0.4093, 0.5264, 0.7721], ["O", 0.931, 0.6215, 0.3255], ["O", 0.3548, 0.1311, 0.1896], ["O", 0.1244, 0.5762, 0.041], ["O", 0.1261, 0.731, 0.2283], ["O", 0.3282, 0.9225, 0.8693], ["O", 0.8672, 0.8179, 0.4227], ["O", 0.6519, 0.2084, 0.3778], ["O", 0.5719, 0.4534, 0.6002], ["B", 0.0817, 0.497, 0.8116], ["B", 0.6395, 0.0318, 0.6483], ["B", 0.2069, 0.5017, 0.5381], ["Hf", 0.1572, 0.9825, 0.8857], ["O", 0.9554, 0.1012, 0.6848], ["O", 0.1865, 0.6041, 0.4898], ["O", 0.9066, 0.3645, 0.6677], ["O", 0.049, 0.5063, 0.6922], ["O", 0.7818, 0.8202, 0.181], ["O", 0.299, 0.2144, 0.8479], ["B", 0.8933, 0.3293, 0.2278], ["B", 0.4018, 0.197, 0.7749], ["O", 0.7464, 0.6706, 0.8591], ["O", 0.9597, 0.7107, 0.0361], ["B", 0.9552, 0.4623, 0.6358], ["Hf", 0.6801, 0.823, 0.7359], ["Hf", 0.3159, 0.7363, 0.4749], ["Hf", 0.3851, 0.8823, 0.712], ["O", 0.4961, 0.1395, 0.8163], ["O", 0.0194, 0.8867, 0.2994], ["O", 0.4278, 0.273, 0.4382], ["O", 0.0402, 0.3984, 0.8837]]}, "run_times": ["r²SCAN and HSE06 on the channel's crystal in our DFT code (8 atoms): 8 s on 16 vCPUs (Intel Xeon).", "melt, quench and vibrations of the glass with PET-MAD, 6 runs (110 atoms): 899 to 1,088 s each on 4 vCPUs (Intel Xeon).", "r²SCAN relaxation of the glass in our DFT code, 6 runs (110 atoms): 247 to 1,365 s each on 16 vCPUs (AMD EPYC, Intel Xeon).", "levels of the glass in our DFT code, once with HSE06 and twice with dielectric-dependent PBE0, 6 runs (110 atoms): 320 to 625 s each on 16 vCPUs (AMD EPYC, Intel Xeon).", "melt and quench of the insulator on the channel with PET-MAD, 10 runs (279 atoms): 681 to 1,818 s each on 16 vCPUs (AMD EPYC, Intel Xeon).", "r²SCAN relaxation of the stack in our DFT code, 10 runs (375 atoms): 219 to 516 s each on 16 vCPUs (AMD EPYC)."]}